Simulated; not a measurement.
{"formula": "NaSi2O4(OH)·H2O", "space_group": "Fdd2", "property": "band gap under pressure", "method": {"name": "r²SCAN, from cells of slightly less and more volume with the shape and atoms relaxed, at 0 K", "program": "dft", "known_error": "In our tests of r²SCAN on nine mostly stiff crystals without moments, the gap's dE/d ln V was on average 1.0 eV from the measured one and its dE/dP 7 meV per GPa, though a soft crystal's error per GPa can be many times that."}, "notes": ["The remaining notes are on the crystal's structure and ground state.", "The gap in r²SCAN is typically 20 to 30% too narrow, by our tests."], "values": {"gap_slope_with_pressure_meV_per_GPa": 89.2, "gap_slope_with_log_volume_eV": -3.95, "least_direct_gap_slope_with_log_volume_eV": -4.14, "hydrostatic_bulk_modulus_GPa": 44.3}, "structure": {"cell": {"a": 15.946, "b": 18.212, "c": 7.114}, "sites": [["Na", "16b", 0.1103, 0.0119, 0], ["H", "16b", 0.0038, 0.38, 0.6066], ["H", "16b", 0.0159, 0.3866, 0.3888], ["H", "16b", 0.0889, 0.4254, 0.1708], ["Si", "16b", 0.0249, 0.1588, 0.5127], ["Si", "16b", 0.1038, 0.2735, 0.7588], ["O", "16b", 0.0087, 0.4154, 0.5055], ["O", "16b", 0.0147, 0.3139, 0.8096], ["O", "16b", 0.0432, 0.3536, 0.1705], ["O", "16b", 0.0785, 0.0861, 0.4555], ["O", "16b", 0.0918, 0.2247, 0.5682], ["O", "16b", 0.1196, 0.4745, 0.1868]], "relaxed_in": "r²SCAN", "starting_structure": "a measured one from the Crystallography Open Database"}, "ground_state": {"method": "r²SCAN", "program": "dft", "energy_above_hull_meV_per_atom": 0, "band_gap_eV": 5.82, "magnetic_order": "none"}, "notes_on_the_results": {"notes": ["With 2% less and more volume (steps of 0.02 in ln V), and the shape and atoms relaxed, the pressure changes by +0.92 and −0.86 GPa, which is a bulk modulus of 44.3 GPa. Each 1% of volume changes a by 0.58%, b by 0.02% and c by 0.41%.", "The r²SCAN gap changes by +78 meV when squeezed and by −80 meV when stretched, so dE/d ln V is −3.95 eV and dE/dP is 89.2 meV per GPa.", "The least direct gap changes by +82 meV when squeezed and by −83 meV when stretched, so its dE/d ln V is −4.14 eV and its dE/dP is 93.5 meV per GPa."]}, "run_times": {"this_property": ["r²SCAN relaxation in a fixed cell, 8 runs (48 atoms, 81 k-points): from 31 s (2 steps) to 83 s (8 steps) on 16 vCPUs (AMD EPYC), summing to 7.0 min.", "r²SCAN single point with band energies, 3 runs (48 atoms, 24 k-points): from 13 s (bands at 14 k-points) to 24 s (bands at 38 k-points) on 16 vCPUs (AMD EPYC), summing to 52 s.", "Together these used 2.1 vCPU-hours."]}}